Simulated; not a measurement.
{"series": "A molecule breaks one of a surface atom's bonds (the etchant: HF; the surface: 4H-SiC(0001), with one H on each top Si atom; the site: 1; the bond: to *C (a back bond); the atom's end groups: F₂; the atom's bonds to the solid: 2; the earlier steps: 1 × HF)", "what_changes": "the proton's relay", "about": "These values are gathered from the members' own records, and the series may have further members that aren't given here. A pair of members is compared in the methods that have both. The methods disagree on it if two put it in opposite orders, each by more than any stated margin, and it's otherwise too close to tell if one is within that margin. Signs are counted likewise. A percentage is null where the mean size is within the margin. Agreement between methods doesn't show that they're right.", "quantities": [{"quantity": "the barrier from the lowest earlier minimum on the surface to the saddle, in eV", "methods_and_checks": ["Plane-wave PAW DFT on slabs in VASP 6.6.1, with no zero-point terms. A learned potential proposed the structures, r²SCAN+rVV10 converged them, and any other method is a single point on those. Where 17 saddles from the same search were set against experiments, mostly for small molecules on silicon and metals, r²SCAN+rVV10's energy from the gas was off by 0.38 eV on average (70% of their mean size), and too low in 16. Against seven measured activation energies of eliminations from silanes, halodisilanes and germanes in the gas, r²SCAN+rVV10 with zero-point terms was off by 0.18 eV on average (8%), and missed our mark on the changes between like reactions (0.28 eV off, or about 100% of their mean size). On those molecules ωB97M-V (7%) and CCSD(T) (5%) met our marks. The highest step of one atom's removal didn't predict the measured activation energies of eight whole etches of Si and SiO₂, and missed our mark. Three of those, all by halogens or their atoms, had a stage for which no path to a stable product was found, and the other five were off by 0.8 eV on average (about 80%). These checks, and any counts of repeated searches, are from calculations in our DFT code, another code. The quickest 26 of 28 steps that were searched afresh in both codes had the same sort of outcome, though in one a search found only a part of the path. Their r²SCAN+rVV10 barriers and other energies differed by a mean 0.018 eV (under 2%), and by at most 0.05 eV but for two reaction energies (0.13 and 0.28 eV), whose searches probably found different products. The other 2 weren't compared. RPBE has no dispersion term, so can put a state that dispersion binds, as it does a large adsorbed molecule, far too high. The methods' agreement is therefore also counted without it."], "members": [{"member": "H₂O", "note": "Its own record lists a doubt. Earlier steps pressed their atoms into a tight place, and the value includes the relief of any strain there.", "r²SCAN+rVV10": 2.28, "HSE06-D3(BJ)": 2.57, "rev-vdW-DF2": 2.32, "RPBE": 3.02}, {"member": "none", "note": "Its own record lists a doubt. Earlier steps pressed their atoms into a tight place, and the value includes the relief of any strain there.", "r²SCAN+rVV10": 2.05, "HSE06-D3(BJ)": 2.2, "rev-vdW-DF2": 2.05, "RPBE": 2.41}], "agreement": {"margin": 0.03, "all methods but RPBE": {"on_each_member's_sign": {"agree": 2, "disagree": 0}, "on_each_pair's_order": {"agree": 1, "disagree": 0}}, "all methods": {"on_each_member's_sign": {"agree": 2, "disagree": 0}, "on_each_pair's_order": {"agree": 1, "disagree": 0}}, "HSE06-D3(BJ) against r²SCAN+rVV10": {"on_each_member's_sign": {"agree": 2, "disagree": 0}, "on_each_pair's_order": {"agree": 1, "disagree": 0}, "mean_difference": 0.22, "mean_absolute_difference_as_percent_of_the_mean_size": 10.2, "mean_absolute_difference_in_changes_between_members_as_percent_of_their_mean_size": 60.9}, "rev-vdW-DF2 against r²SCAN+rVV10": {"on_each_member's_sign": {"agree": 2, "disagree": 0}, "on_each_pair's_order": {"agree": 1, "disagree": 0}, "mean_difference": 0.02, "mean_absolute_difference_as_percent_of_the_mean_size": 0.9, "mean_absolute_difference_in_changes_between_members_as_percent_of_their_mean_size": 17.4}, "RPBE against r²SCAN+rVV10": {"on_each_member's_sign": {"agree": 2, "disagree": 0}, "on_each_pair's_order": {"agree": 1, "disagree": 0}, "mean_difference": 0.55, "mean_absolute_difference_as_percent_of_the_mean_size": 25.4, "mean_absolute_difference_in_changes_between_members_as_percent_of_their_mean_size": 165.2}}}, {"quantity": "the largest rise on the whole way from the reactants to the products, any desorption included, in eV", "methods_and_checks": ["Plane-wave PAW DFT on slabs in VASP 6.6.1, with no zero-point terms. A learned potential proposed the structures, r²SCAN+rVV10 converged them, and any other method is a single point on those. Where 17 saddles from the same search were set against experiments, mostly for small molecules on silicon and metals, r²SCAN+rVV10's energy from the gas was off by 0.38 eV on average (70% of their mean size), and too low in 16. Against seven measured activation energies of eliminations from silanes, halodisilanes and germanes in the gas, r²SCAN+rVV10 with zero-point terms was off by 0.18 eV on average (8%), and missed our mark on the changes between like reactions (0.28 eV off, or about 100% of their mean size). On those molecules ωB97M-V (7%) and CCSD(T) (5%) met our marks. The highest step of one atom's removal didn't predict the measured activation energies of eight whole etches of Si and SiO₂, and missed our mark. Three of those, all by halogens or their atoms, had a stage for which no path to a stable product was found, and the other five were off by 0.8 eV on average (about 80%). These checks, and any counts of repeated searches, are from calculations in our DFT code, another code. The quickest 26 of 28 steps that were searched afresh in both codes had the same sort of outcome, though in one a search found only a part of the path. Their r²SCAN+rVV10 barriers and other energies differed by a mean 0.018 eV (under 2%), and by at most 0.05 eV but for two reaction energies (0.13 and 0.28 eV), whose searches probably found different products. The other 2 weren't compared. RPBE has no dispersion term, so can put a state that dispersion binds, as it does a large adsorbed molecule, far too high. The methods' agreement is therefore also counted without it."], "members": [{"member": "H₂O", "note": "Its own record lists a doubt. Earlier steps pressed their atoms into a tight place, and the value includes the relief of any strain there.", "r²SCAN+rVV10": 2.28, "HSE06-D3(BJ)": 2.57, "rev-vdW-DF2": 2.32, "RPBE": 3.02}, {"member": "none", "note": "Its own record lists a doubt. Earlier steps pressed their atoms into a tight place, and the value includes the relief of any strain there.", "r²SCAN+rVV10": 2.05, "HSE06-D3(BJ)": 2.2, "rev-vdW-DF2": 2.05, "RPBE": 2.41}], "agreement": {"margin": 0.03, "all methods but RPBE": {"on_each_member's_sign": {"agree": 2, "disagree": 0}, "on_each_pair's_order": {"agree": 1, "disagree": 0}}, "all methods": {"on_each_member's_sign": {"agree": 2, "disagree": 0}, "on_each_pair's_order": {"agree": 1, "disagree": 0}}, "HSE06-D3(BJ) against r²SCAN+rVV10": {"on_each_member's_sign": {"agree": 2, "disagree": 0}, "on_each_pair's_order": {"agree": 1, "disagree": 0}, "mean_difference": 0.22, "mean_absolute_difference_as_percent_of_the_mean_size": 10.2, "mean_absolute_difference_in_changes_between_members_as_percent_of_their_mean_size": 60.9}, "rev-vdW-DF2 against r²SCAN+rVV10": {"on_each_member's_sign": {"agree": 2, "disagree": 0}, "on_each_pair's_order": {"agree": 1, "disagree": 0}, "mean_difference": 0.02, "mean_absolute_difference_as_percent_of_the_mean_size": 0.9, "mean_absolute_difference_in_changes_between_members_as_percent_of_their_mean_size": 17.4}, "RPBE against r²SCAN+rVV10": {"on_each_member's_sign": {"agree": 2, "disagree": 0}, "on_each_pair's_order": {"agree": 1, "disagree": 0}, "mean_difference": 0.55, "mean_absolute_difference_as_percent_of_the_mean_size": 25.4, "mean_absolute_difference_in_changes_between_members_as_percent_of_their_mean_size": 165.2}}}, {"quantity": "the saddle's energy from the gas, in eV", "methods_and_checks": ["Plane-wave PAW DFT on slabs in VASP 6.6.1, with no zero-point terms. A learned potential proposed the structures, r²SCAN+rVV10 converged them, and any other method is a single point on those. Where 17 saddles from the same search were set against experiments, mostly for small molecules on silicon and metals, r²SCAN+rVV10's energy from the gas was off by 0.38 eV on average (70% of their mean size), and too low in 16. Against seven measured activation energies of eliminations from silanes, halodisilanes and germanes in the gas, r²SCAN+rVV10 with zero-point terms was off by 0.18 eV on average (8%), and missed our mark on the changes between like reactions (0.28 eV off, or about 100% of their mean size). On those molecules ωB97M-V (7%) and CCSD(T) (5%) met our marks. The highest step of one atom's removal didn't predict the measured activation energies of eight whole etches of Si and SiO₂, and missed our mark. Three of those, all by halogens or their atoms, had a stage for which no path to a stable product was found, and the other five were off by 0.8 eV on average (about 80%). These checks, and any counts of repeated searches, are from calculations in our DFT code, another code. The quickest 26 of 28 steps that were searched afresh in both codes had the same sort of outcome, though in one a search found only a part of the path. Their r²SCAN+rVV10 barriers and other energies differed by a mean 0.018 eV (under 2%), and by at most 0.05 eV but for two reaction energies (0.13 and 0.28 eV), whose searches probably found different products. The other 2 weren't compared. RPBE has no dispersion term, so can put a state that dispersion binds, as it does a large adsorbed molecule, far too high. The methods' agreement is therefore also counted without it."], "members": [{"member": "H₂O", "note": "Its own record lists a doubt. Earlier steps pressed their atoms into a tight place, and the value includes the relief of any strain there.", "r²SCAN+rVV10": 1.53, "HSE06-D3(BJ)": 1.86, "rev-vdW-DF2": 1.62, "RPBE": 2.69}, {"member": "none", "note": "Its own record lists a doubt. Earlier steps pressed their atoms into a tight place, and the value includes the relief of any strain there.", "r²SCAN+rVV10": 1.83, "HSE06-D3(BJ)": 2.01, "rev-vdW-DF2": 1.86, "RPBE": 2.37}], "agreement": {"margin": 0.03, "all methods but RPBE": {"on_each_member's_sign": {"agree": 2, "disagree": 0}, "on_each_pair's_order": {"agree": 1, "disagree": 0}}, "all methods": {"on_each_member's_sign": {"agree": 2, "disagree": 0}, "on_each_pair's_order": {"agree": 0, "disagree": 1}}, "HSE06-D3(BJ) against r²SCAN+rVV10": {"on_each_member's_sign": {"agree": 2, "disagree": 0}, "on_each_pair's_order": {"agree": 1, "disagree": 0}, "mean_difference": 0.255, "mean_absolute_difference_as_percent_of_the_mean_size": 15.2, "mean_absolute_difference_in_changes_between_members_as_percent_of_their_mean_size": 50.0}, "rev-vdW-DF2 against r²SCAN+rVV10": {"on_each_member's_sign": {"agree": 2, "disagree": 0}, "on_each_pair's_order": {"agree": 1, "disagree": 0}, "mean_difference": 0.06, "mean_absolute_difference_as_percent_of_the_mean_size": 3.6, "mean_absolute_difference_in_changes_between_members_as_percent_of_their_mean_size": 20.0}, "RPBE against r²SCAN+rVV10": {"on_each_member's_sign": {"agree": 2, "disagree": 0}, "on_each_pair's_order": {"agree": 0, "disagree": 1}, "mean_difference": 0.85, "mean_absolute_difference_as_percent_of_the_mean_size": 50.6, "mean_absolute_difference_in_changes_between_members_as_percent_of_their_mean_size": 206.7}}}, {"quantity": "the adsorption energy, in eV", "methods_and_checks": ["Plane-wave PAW DFT on slabs in VASP 6.6.1, with no zero-point terms. A learned potential proposed the structures, r²SCAN+rVV10 converged them, and any other method is a single point on those. Where 17 saddles from the same search were set against experiments, mostly for small molecules on silicon and metals, r²SCAN+rVV10's energy from the gas was off by 0.38 eV on average (70% of their mean size), and too low in 16. Against seven measured activation energies of eliminations from silanes, halodisilanes and germanes in the gas, r²SCAN+rVV10 with zero-point terms was off by 0.18 eV on average (8%), and missed our mark on the changes between like reactions (0.28 eV off, or about 100% of their mean size). On those molecules ωB97M-V (7%) and CCSD(T) (5%) met our marks. The highest step of one atom's removal didn't predict the measured activation energies of eight whole etches of Si and SiO₂, and missed our mark. Three of those, all by halogens or their atoms, had a stage for which no path to a stable product was found, and the other five were off by 0.8 eV on average (about 80%). These checks, and any counts of repeated searches, are from calculations in our DFT code, another code. The quickest 26 of 28 steps that were searched afresh in both codes had the same sort of outcome, though in one a search found only a part of the path. Their r²SCAN+rVV10 barriers and other energies differed by a mean 0.018 eV (under 2%), and by at most 0.05 eV but for two reaction energies (0.13 and 0.28 eV), whose searches probably found different products. The other 2 weren't compared. RPBE has no dispersion term, so can put a state that dispersion binds, as it does a large adsorbed molecule, far too high. The methods' agreement is therefore also counted without it."], "members": [{"member": "H₂O", "note": "Its own record lists a doubt. Earlier steps pressed their atoms into a tight place, and the value includes the relief of any strain there.", "r²SCAN+rVV10": -0.76, "HSE06-D3(BJ)": -0.71, "rev-vdW-DF2": -0.7, "RPBE": -0.33}, {"member": "none", "note": "Its own record lists a doubt. Earlier steps pressed their atoms into a tight place, and the value includes the relief of any strain there.", "r²SCAN+rVV10": -0.22, "HSE06-D3(BJ)": -0.2, "rev-vdW-DF2": -0.2, "RPBE": -0.04}], "agreement": {"margin": 0.03, "all methods but RPBE": {"on_each_member's_sign": {"agree": 2, "disagree": 0}, "on_each_pair's_order": {"agree": 1, "disagree": 0}}, "all methods": {"on_each_member's_sign": {"agree": 2, "disagree": 0}, "on_each_pair's_order": {"agree": 1, "disagree": 0}}, "HSE06-D3(BJ) against r²SCAN+rVV10": {"on_each_member's_sign": {"agree": 2, "disagree": 0}, "on_each_pair's_order": {"agree": 1, "disagree": 0}, "mean_difference": 0.035, "mean_absolute_difference_as_percent_of_the_mean_size": 7.1, "mean_absolute_difference_in_changes_between_members_as_percent_of_their_mean_size": 5.6}, "rev-vdW-DF2 against r²SCAN+rVV10": {"on_each_member's_sign": {"agree": 2, "disagree": 0}, "on_each_pair's_order": {"agree": 1, "disagree": 0}, "mean_difference": 0.04, "mean_absolute_difference_as_percent_of_the_mean_size": 8.2, "mean_absolute_difference_in_changes_between_members_as_percent_of_their_mean_size": 7.4}, "RPBE against r²SCAN+rVV10": {"on_each_member's_sign": {"agree": 2, "disagree": 0}, "on_each_pair's_order": {"agree": 1, "disagree": 0}, "mean_difference": 0.305, "mean_absolute_difference_as_percent_of_the_mean_size": 62.2, "mean_absolute_difference_in_changes_between_members_as_percent_of_their_mean_size": 46.3}}}, {"quantity": "the reaction energy, in eV", "methods_and_checks": ["Plane-wave PAW DFT on slabs in VASP 6.6.1, with no zero-point terms. A learned potential proposed the structures, r²SCAN+rVV10 converged them, and any other method is a single point on those. Where 17 saddles from the same search were set against experiments, mostly for small molecules on silicon and metals, r²SCAN+rVV10's energy from the gas was off by 0.38 eV on average (70% of their mean size), and too low in 16. Against seven measured activation energies of eliminations from silanes, halodisilanes and germanes in the gas, r²SCAN+rVV10 with zero-point terms was off by 0.18 eV on average (8%), and missed our mark on the changes between like reactions (0.28 eV off, or about 100% of their mean size). On those molecules ωB97M-V (7%) and CCSD(T) (5%) met our marks. The highest step of one atom's removal didn't predict the measured activation energies of eight whole etches of Si and SiO₂, and missed our mark. Three of those, all by halogens or their atoms, had a stage for which no path to a stable product was found, and the other five were off by 0.8 eV on average (about 80%). These checks, and any counts of repeated searches, are from calculations in our DFT code, another code. The quickest 26 of 28 steps that were searched afresh in both codes had the same sort of outcome, though in one a search found only a part of the path. Their r²SCAN+rVV10 barriers and other energies differed by a mean 0.018 eV (under 2%), and by at most 0.05 eV but for two reaction energies (0.13 and 0.28 eV), whose searches probably found different products. The other 2 weren't compared. RPBE has no dispersion term, so can put a state that dispersion binds, as it does a large adsorbed molecule, far too high. The methods' agreement is therefore also counted without it. A relay comes back unchanged, so it can't change this energy. Any differences here only show which forms of the surface and the product each case's search found."], "members": [{"member": "H₂O", "note": "Its own record lists a doubt. Earlier steps pressed their atoms into a tight place, and the value includes the relief of any strain there. It's to the lowest product found. The path's own is -0.73 eV in r²SCAN+rVV10.", "r²SCAN+rVV10": -0.97, "HSE06-D3(BJ)": -0.77, "rev-vdW-DF2": -0.75, "RPBE": -0.5}, {"member": "none", "note": "Its own record lists a doubt. Earlier steps pressed their atoms into a tight place, and the value includes the relief of any strain there.", "r²SCAN+rVV10": -0.97, "HSE06-D3(BJ)": -0.77, "rev-vdW-DF2": -0.75, "RPBE": -0.49}], "agreement": {"margin": 0.03, "all methods but RPBE": {"on_each_member's_sign": {"agree": 2, "disagree": 0}, "on_each_pair's_order": {"agree": 0, "disagree": 0, "too_close_to_tell": 1}}, "all methods": {"on_each_member's_sign": {"agree": 2, "disagree": 0}, "on_each_pair's_order": {"agree": 0, "disagree": 0, "too_close_to_tell": 1}}, "HSE06-D3(BJ) against r²SCAN+rVV10": {"on_each_member's_sign": {"agree": 2, "disagree": 0}, "on_each_pair's_order": {"agree": 0, "disagree": 0, "too_close_to_tell": 1}, "mean_difference": 0.2, "mean_absolute_difference_as_percent_of_the_mean_size": 20.6, "mean_absolute_difference_in_changes_between_members_as_percent_of_their_mean_size": null}, "rev-vdW-DF2 against r²SCAN+rVV10": {"on_each_member's_sign": {"agree": 2, "disagree": 0}, "on_each_pair's_order": {"agree": 0, "disagree": 0, "too_close_to_tell": 1}, "mean_difference": 0.22, "mean_absolute_difference_as_percent_of_the_mean_size": 22.7, "mean_absolute_difference_in_changes_between_members_as_percent_of_their_mean_size": null}, "RPBE against r²SCAN+rVV10": {"on_each_member's_sign": {"agree": 2, "disagree": 0}, "on_each_pair's_order": {"agree": 0, "disagree": 0, "too_close_to_tell": 1}, "mean_difference": 0.475, "mean_absolute_difference_as_percent_of_the_mean_size": 49.0, "mean_absolute_difference_in_changes_between_members_as_percent_of_their_mean_size": null}}}]}